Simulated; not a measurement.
{"formula": "FePd5", "space_group": "P-62m", "property": "phonon spectrum", "method": {"name": "harmonic phonons by finite displacements in r²SCAN", "program": "The DFT code for the forces and phonopy 4.13 for the interpolation, with our own scripts for the force constants and sums", "known_error": "In our tests on crystals that r²SCAN makes magnetic metals, the highest optical frequency at Γ, without any longitudinal shift, was typically 4% from the measured one and at worst 19% (12 crystals), but it gave a stable ferromagnet (hcp Co) a large imaginary mode in two programs."}, "notes": ["The force constants are from frozen waves at 12 distinct wavevectors, on a superlattice that is at least 17 Å across.", "The electrons are smeared by 0.15 eV, which weakens any anomaly that comes from the Fermi surface.", "The sums over the modes are given whether or not the crystal survives to each temperature, and leave out anharmonicity, thermal expansion, the electrons' part and the spins' part.", "The k-points can move a metal's low modes far: in our tests a denser mesh raised one by half in one metal, and made a large imaginary one real in another.", "An instability that the Fermi surface causes between the calculated wavevectors could be missed, as could a weak one to a uniform strain.", "The Debye temperature is that of a Debye spectrum with the same mean frequency, and can lie far from the usual one, which rests on the sound waves.", "The dispersion's lines are in the reciprocal axes of the conventional cell, and run from Γ up to the wave that doubles the primitive cell. A point with * is interpolated, which is least sure for the lowest branches, and can make a real mode imaginary.", "The remaining notes are on the crystal's structure and ground state.", "r²SCAN puts the magnetic metals Cr, Fe and Co too low in energy beside many of their compounds, so one that has been made can seem unstable, most of all where that element is among its competing phases.", "r²SCAN can give a metal moments that are too large, or that the real one lacks, and can choose the wrong order."], "structure": {"cell": {"a": 4.758, "c": 4.468}, "sites": [["Fe", "1a", 0, 0, 0], ["Pd", "2c", "1/3", "2/3", 0], ["Pd", "3g", 0.329, 0, 0.5]], "relaxed_in": "r²SCAN", "starting_structure": "a calculated one from the Alexandria database"}, "values": {"has_imaginary_modes": false, "highest_frequency_cm-1": 230, "optical_frequencies_at_gamma_cm-1": [99, 99, 138, 138, 144, 144, 147, 152, 165, 165, 181, 193, 203, 203, 223], "frequencies_at_zone_boundary_cm-1": {"A": [62, 62, 70, 70, 107, 110, 110, 138, 154, 154, 156, 171, 191, 191, 193, 193, 202, 211], "M": [70, 72, 91, 97, 100, 124, 133, 137, 156, 159, 159, 164, 177, 177, 184, 189, 203, 221], "L": [78, 107, 107, 110, 113, 117, 134, 135, 136, 136, 143, 145, 172, 191, 198, 199, 206, 230]}, "dispersion_cm-1": {"(ζ, 0, 0)": {"ζ = 0": [0, 0, 0, 99, 99, 138, 138, 144, 144, 147, 152, 165, 165, 181, 193, 203, 203, 223], "ζ = 1/8*": [20, 22, 48, 102, 106, 130, 135, 140, 144, 150, 160, 161, 167, 182, 186, 204, 208, 221], "ζ = 1/4": [39, 44, 86, 109, 116, 117, 130, 134, 139, 154, 159, 168, 172, 179, 181, 204, 214, 216], "ζ = 3/8*": [58, 62, 100, 101, 105, 126, 126, 141, 144, 158, 158, 163, 175, 181, 183, 195, 208, 219], "ζ = 1/2": [70, 72, 91, 97, 100, 124, 133, 137, 156, 159, 159, 164, 177, 177, 184, 189, 203, 221]}, "(ζ, ζ, 0)": {"ζ = 0": [0, 0, 0, 99, 99, 138, 138, 144, 144, 147, 152, 165, 165, 181, 193, 203, 203, 223], "ζ = 1/6*": [44, 45, 100, 105, 113, 123, 126, 127, 148, 154, 157, 166, 175, 178, 180, 207, 212, 214], "ζ = 1/4": [55, 67, 94, 98, 106, 118, 131, 140, 149, 154, 163, 169, 170, 180, 187, 204, 204, 208], "ζ = 1/3*": [54, 84, 84, 95, 95, 114, 141, 141, 145, 159, 159, 165, 178, 195, 195, 195, 195, 199], "ζ = 1/2": [70, 72, 91, 97, 100, 124, 133, 137, 156, 159, 159, 164, 177, 177, 184, 189, 203, 221]}, "(0, 0, ζ)": {"ζ = 0": [0, 0, 0, 99, 99, 138, 138, 144, 144, 147, 152, 165, 165, 181, 193, 203, 203, 223], "ζ = 1/8*": [19, 19, 47, 97, 97, 131, 131, 142, 146, 147, 147, 170, 170, 188, 194, 202, 202, 219], "ζ = 1/4": [36, 36, 90, 90, 91, 120, 120, 126, 144, 150, 150, 179, 179, 195, 199, 200, 200, 210], "ζ = 3/8*": [52, 52, 79, 79, 112, 112, 112, 128, 143, 153, 153, 186, 187, 187, 196, 196, 203, 208], "ζ = 1/2": [62, 62, 70, 70, 107, 110, 110, 138, 154, 154, 156, 171, 191, 191, 193, 193, 202, 211]}}, "density_of_states": {"bin_width_cm-1": 20, "percent_of_modes": [0, 1, 3, 6, 7, 15, 13, 18, 10, 13, 12, 2]}, "mean_frequency_cm-1": 145, "mean_frequency_by_element_cm-1": {"Fe": 143, "Pd": 145}, "debye_temperature_of_the_mean_frequency_K": 278, "widest_gap_cm-1": 0, "zero_point_energy_meV_per_atom": 26.9, "vibrational_free_energy_meV_per_atom": {"50 K": 26, "100 K": 22, "200 K": 2, "298 K": -31, "600 K": -173, "1000 K": -421}, "vibrational_entropy_J_per_K_mol_atoms": {"50 K": 3.5, "100 K": 12.4, "200 K": 26.6, "298 K": 35.9, "600 K": 53.0, "1000 K": 65.6}, "isochoric_heat_capacity_J_per_K_mol_atoms": {"50 K": 8.0, "100 K": 17.4, "200 K": 22.6, "298 K": 23.9, "600 K": 24.7, "1000 K": 24.8}, "isochoric_specific_heat_at_298_K_J_per_g_K": 0.244, "mean_on_site_force_constant_N_per_m": {"Fe": 70, "Pd": 147}, "rms_displacement_along_one_axis_at_298_K_Å": {"Fe": 0.09, "Pd": 0.076}, "rms_displacement_along_one_axis_at_0_K_Å": {"Fe": 0.047, "Pd": 0.036}, "rms_displacement_by_axis_at_298_K_Å": {"Fe": {"c": 0.088, "perpendicular to c": 0.091}, "Pd": {"c": 0.076, "perpendicular to c": 0.076}}}, "ground_state": {"method": "r²SCAN", "program": "dft", "energy_above_hull_meV_per_atom": 28, "magnetic_order": "ferromagnetic"}, "notes_on_the_results": {"notes": ["The zone's boundary is listed only where a wave doubles the cell. The softest mode there has 91% of its kinetic energy on Pd, and moves the atoms mostly perpendicular to c. Pd moves furthest.", "The spectrum has no gap wider than 6 cm⁻¹.", "The forces are those of its calculated ferromagnetic order at 0 K.", "The remaining notes are on the crystal's structure and ground state.", "The crystal lies 28 meV per atom above another structure of this formula, one from Alexandria in space group Cmmm."]}, "run_times": {"this_property": ["r²SCAN single point (6 atoms, 12×12×12 k-mesh, spin-polarised): 75 s on 4 vCPUs (Intel Xeon).", "r²SCAN single point, 68 runs (spin-polarised): from 68 s (6 atoms, 12×12×12 k-mesh) to 15 min (24 atoms, 432 k-points) on 16 vCPUs, summing to 8.1 h.", "phonopy, phonon spectrum and thermal properties from given force constants (6 atoms): 1 s on 4 vCPUs (Intel Xeon).", "phonopy, phonon density of states from given force constants (6 atoms): 1 s on 4 vCPUs (Intel Xeon).", "phonopy, phonon dispersion from given force constants (6 atoms): 1 s on 4 vCPUs (Intel Xeon).", "Together these used 130 vCPU-hours."]}}